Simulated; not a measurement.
{"film": "amorphous InGaZnO₄", "defect": "one H in an oxygen vacancy", "method": "Plane-wave PAW DFT in VASP 6.6.1, with the potentials In_d, Ga_d_GW, Zn, O and H, at 450 eV, in a periodic amorphous cell of about 72 metal atoms, made self-consistent at the one k-point (¼, ¼, ¼). Each run begins with a rough one in PBEsol, which in a charged cell gives a BRMIX warning, as it starts from neutral atoms. Every run is a single point at a structure that r²SCAN relaxed in our DFT code, in a cell that a learned potential had quenched. A defect's structure is a minimum from a search about one site. It needn't be the lowest there, nor its charge the stable one. The cell has one defect for about 100 O, and a uniform background cancels any charge. Its O are matched to the perfect film's by the least movement, which also names any vacant site, and a distance from the defect is from the nearest of that site and its H. r²SCAN and LAK are meta-GGAs, and HSE06 is a screened hybrid. A quadrupole coupling, as NMR sees it, is C_Q = eQV_zz/h, where V_zz is the largest principal value in size of the electric field gradient at the nucleus, with the atoms at rest and no spin. η is that tensor's asymmetry, from 0 to 1, and near 1 the sign of C_Q means little. Q is 2.85783 for ²H, −25.58 for ¹⁷O, 772 for ¹¹⁵In, 107 for ⁷¹Ga and 122 for ⁶⁷Zn, in mb (Pyykkö, Mol. Phys. 116, 1328, 2018), the last good to 8%. The cores are frozen, so their polarisation is left out. The atoms described are any H, any hydroxyl's O, the nearest metal to any H on metal and, where electrons are trapped, the nearby metal or pair of metals whose spheres gain most s electrons in r²SCAN. Beside an H, those must also match the metals that hold the electrons in our DFT code. If that leaves no O or no metal, the most changed one is added, which is that within 4 Å whose 1s level the defect moves most, up or down. In, Ga and Zn count as bonded to O within 2.65, 2.35 and 2.5 Å, and to H within 2.45, 2.2 and 2.25, and H to O within 1.3.", "film's_making": "The film is modelled by 8 cubic, periodic and stoichiometric cells of 168 atoms, with no surface and no hydrogen of their own. A learned potential cooled each from a melt, at 10 K/ps from 1,900 to 700 K, at no pressure. r²SCAN relaxed the cells to zero pressure, though a cube keeps a shear stress of about 1 GPa, and aged them: it put a vacancy (neutral, and +2) or a proton at each O, or a hydride beside each metal atom, relaxed, undid that and relaxed again, and kept any form that was over 0.04 eV lower with no O–O or metal–metal bond. A wider search can still find lower ones. A sputtered or ALD film isn't made so, and its structure may differ.", "known_errors": "Against PySCF's r²SCAN with all electrons in 11 small molecules, the gradients at In, Ga and Zn were on average 10 to 12% too small with the usual potentials, and 2 to 4% with semicore ones, which free the next s and p shells. With either they were about 4% too small at O, and 3% too large at H. In four cells of amorphous InGaZnO₄, semicore potentials raised In's by 10%, Ga's by 9% and Zn's by 4%. No value here is corrected for that. In five defects' cells with the usual potentials, a cutoff of 600 eV or four k-points moved an element's in r²SCAN by under 1% on average. No larger cell was tried, and no second code has repeated a film.", "lab_check": "Against seven measured couplings of Zn, Ga and O in crystalline oxides and hydroxides, r²SCAN's median miss was 20%, which misses our bar of 15%, LAK's 20% and HSE06's 18%. r²SCAN's were 20 to 26% too small at three Ga, 43% at the one Zn, and up to 17% too large at three O. With semicore potentials, which we tried afterwards, its median miss was 18%. We found none at In or H, or in a film.", "series": "Quadrupole couplings: single H atoms in oxygen vacancies in amorphous InGaZnO₄", "cell": {"name": "cell 7, site 126", "atoms_with_no_defect": "In24 Ga24 Zn24 O96", "side_Å": 12.85, "film's_density_g/cm³": 5.84}, "charge": "−1", "hydrogen_is": "H on metal", "metals_about_the_vacant_site_in_the_perfect_film": "In3Ga", "atoms_within_4_Å_of_the_defect_or_described_below,_by_their_numbers_in_this_cell,_xyz_in_Å": "the vacant site: 0.13 0.81 -0.28; H 167: 0.00 0.00 0.00; Ga 40: 1.26 -0.25 1.03; In 14: -1.29 -0.53 -1.56; Ga 44: -1.21 2.29 -1.13; O 94: 2.19 1.30 0.54; In 17: 1.43 2.38 -1.31; O 107: -2.32 0.96 -0.18; O 122: 1.56 -1.97 0.08; O 127: 0.06 0.38 2.54; O 130: -1.47 -2.10 -0.14; In 15: -1.88 0.48 1.82; O 115: 0.38 -1.21 -2.54; Ga 33: 0.06 -3.04 -0.04; O 118: -1.58 1.44 -2.73; O 90: 0.95 3.90 0.53; O 106: 3.02 1.12 -1.90; O 151: -1.37 2.83 1.95; O 85: 2.36 -0.91 2.38; Ga 43: -0.78 4.25 0.85; Ga 28: 2.81 2.52 1.71; Zn 65: 0.06 2.25 3.20; O 79: -1.88 3.97 -0.64; O 137: -2.65 -1.34 2.45", "about_this_form": ["A wider search in r²SCAN has since found a lower form at this site and charge.", "Its H is bonded as at charge +1, and metals nearby trap the two further electrons. Except in Ga-rich films with no In, such forms nearly always lie over their site's form at +1 in HSE06, even with the Fermi level at the conduction edge.", "The film doesn't go back once this defect is undone, so its changes include a lasting rearrangement."], "nuclei": [{"nucleus": "²H of atom 167", "is": "an H on metal", "neighbours_(and_how_many_O_each_metal_has)": "Ga at 1.65 Å (4 O), In at 2.09 Å (5 O); nearest O at 2.52 and 2.52 Å", "C_Q_MHz": {"r²SCAN": 0.072, "LAK": 0.075, "HSE06": 0.074}, "η": {"r²SCAN": 0.09, "LAK": 0.09, "HSE06": 0.09}}, {"nucleus": "¹⁷O of atom 137", "is": "the most changed O within 4 Å", "neighbours_(and_how_many_O_each_metal_has)": "Zn at 1.89 Å (4 O), Zn at 1.90 Å (4 O), In at 2.08 Å (5 O)", "from_the_defect_Å": 3.85, "in_the_perfect_film": "Zn at 1.99 Å (4 O), Zn at 2.03 Å (4 O), Ga at 2.11 Å (6 O), In at 2.23 Å (6 O)", "moved_from_there_Å": 0.6, "in_the_perfect_film_in_r²SCAN": {"C_Q_MHz": 1.66, "η": 0.83}, "C_Q_MHz": {"r²SCAN": 5.62, "LAK": 5.28, "HSE06": 5.77}, "η": {"r²SCAN": 0.37, "LAK": 0.39, "HSE06": 0.38}}, {"nucleus": "⁷¹Ga of atom 40", "is": "the nearest metal to an H on metal", "neighbours": "O at 1.86, 1.87, 1.99 and 2.02 Å; H at 1.65 Å; nearest metal Zn at 2.93 Å", "from_the_defect_Å": 1.65, "in_the_perfect_film": "O at 1.89, 1.92, 1.93, 1.99 and 1.99 Å; nearest metal Zn at 2.91 Å", "moved_from_there_Å": 0.34, "in_the_perfect_film_in_r²SCAN": {"C_Q_MHz": -14.6, "η": 0.58}, "C_Q_MHz": {"r²SCAN": -24.3, "LAK": -24.5, "HSE06": -24.8}, "η": {"r²SCAN": 0.66, "LAK": 0.65, "HSE06": 0.66}}, {"nucleus": "⁷¹Ga of atom 44", "is": "a metal with a share of the trapped electrons", "neighbours": "O at 1.84, 1.88 and 1.98 Å; nearest metal In at 2.65 Å", "from_the_defect_Å": 2.17, "in_the_perfect_film": "O at 1.88, 1.91, 1.94, 1.96 and 2.04 Å; nearest metal Zn at 2.88 Å", "moved_from_there_Å": 1.81, "s_electrons_gained_in_r²SCAN": 0.16, "in_the_perfect_film_in_r²SCAN": {"C_Q_MHz": -15.5, "η": 0.11}, "C_Q_MHz": {"r²SCAN": 22.5, "LAK": 23.4, "HSE06": 23.1}, "η": {"r²SCAN": 0.36, "LAK": 0.3, "HSE06": 0.35}}, {"nucleus": "¹¹⁵In of atom 17", "is": "a metal with a share of the trapped electrons", "neighbours": "O at 2.11, 2.27, 2.32, 2.40 and 2.44 Å; nearest metal Ga at 2.65 Å", "from_the_defect_Å": 2.29, "in_the_perfect_film": "O at 2.12, 2.16, 2.22, 2.23, 2.23 and 2.35 Å; nearest metal Ga at 3.14 Å", "moved_from_there_Å": 0.13, "s_electrons_gained_in_r²SCAN": 0.15, "in_the_perfect_film_in_r²SCAN": {"C_Q_MHz": 204, "η": 0.68}, "C_Q_MHz": {"r²SCAN": -360, "LAK": -371, "HSE06": -382}, "η": {"r²SCAN": 0.15, "LAK": 0.13, "HSE06": 0.15}}], "other_atoms_within_4_Å": {"columns": "the atom (and its neighbours), its distance from the defect in Å, C_Q in MHz in the perfect film in r²SCAN, the same here in r²SCAN, LAK and HSE06, and η here in r²SCAN", "rows": ["In 14 (5 O and 1 H, was 6 O) 2.09 201 -124 -125 -132 0.86", "O 94 (InGa2) 2.27 -3.00 4.14 -3.94 4.36 1.00", "O 107 (In2GaZn) 2.46 -3.54 -2.58 -2.50 -2.72 0.67", "O 122 (InGa2) 2.52 7.09 6.61 6.25 6.79 0.22", "O 127 (InGaZn2) 2.56 3.11 3.00 2.81 3.14 0.44", "O 130 (InGaZn, was In2GaZn) 2.57 3.41 5.09 4.69 5.32 0.41", "In 15 (5 O, was 6 O) 2.66 -270 247 246 261 0.12", "O 115 (InZn2) 2.83 -3.14 -3.93 -3.65 -4.17 0.96", "Ga 33 (4 O) 3.05 -9.8 -11.6 -11.6 -12.1 0.94", "O 118 (InGa2) 3.05 4.97 3.49 3.31 3.69 0.85", "O 90 (InGa2) 3.31 5.16 -4.36 -4.11 -4.58 0.72", "O 106 (In2Ga) 3.34 3.60 4.07 3.76 4.32 0.31", "O 151 (In2GaZn) 3.36 -1.64 2.42 2.28 2.57 0.13", "O 85 (InGaZn) 3.47 4.91 5.14 4.78 5.35 0.62", "Ga 43 (4 O) 3.73 9.4 16.0 16.1 16.7 0.77", "Ga 28 (4 O) 3.75 7.2 15.0 15.2 15.6 0.53", "Zn 65 (4 O) 3.76 17.6 -10.8 -11.0 -11.3 0.68", "O 79 (Ga3) 3.76 6.16 5.85 5.51 6.07 0.40"]}, "run_times": ["r²SCAN ground state, with core levels and field gradients, in VASP, 2 runs (168 atoms): 541 to 585 s each on 16 vCPUs (AMD EPYC, Intel Xeon).", "LAK ground state, with core levels and field gradients, in VASP (168 atoms): 667 s on 16 vCPUs (Intel Xeon).", "HSE06 ground state, with core levels and field gradients, in VASP (168 atoms): 2,651 s on 16 vCPUs (Intel Xeon)."]}